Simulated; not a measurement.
{"material": "amorphous Al₀.₇Tm₀.₃O₁.₅ on monolayer WSe₂", "family": "amorphous insulators on monolayer channels", "design": {"channel": "WSe2", "host": "Al", "guest": "Tm", "share": 0.3, "nitrogen": 0}, "what": "one periodic stack of amorphous Al₀.₇Tm₀.₃O₁.₅ and monolayer WSe₂, with two interfaces", "formula": "Al38Tm16W12H8O85Se24", "method": "A stack is periodic, with one perfect trigonal prismatic sheet of 12 formula units between the two faces of a film of the insulator. The film was melted and quenched alone by the learned potential PET-MAD, with every mass set to 25 u, and four hydrogens on each face, which extra anions balance (two H₂O in an oxide). Restraints kept it within 21 Å, the anions apart, and each hydrogen on an anion near its face. That potential, with D3's dispersion, laid the sheet on the film and set the stack's height. Then r²SCAN+rVV10 relaxed its atoms for up to about eight steps at Γ, and r²SCAN at one other k-point lined up the sheet and the film's middle by the potentials at their atoms. The insulator's edges are medians over 6 cells of the glass alone, which PET-MAD quenched and r²SCAN relaxed. They are from PBE0 with 1/ε∞ of exact exchange, in one snapshot of PET-MAD's zero-point and 300 K vibrations. The sheet is cut from the 2H crystal, as r²SCAN+rVV10 relaxes that. Its edges are the free sheet's in HSE06, each moved as spin–orbit coupling moves r²SCAN's. The code is our DFT code, but for the crystal, the spin–orbit shifts and the glass's ε∞, which are VASP's.", "check_against_measurements": {"summary": "This method failed its check, against 20 barriers for holes by photoemission on MoS₂ and WS₂ of one or more layers. A change of insulator was 1.31 eV off (root mean square), where 0.5 was allowed and predicting no change gives 1.28. The values were 1.0 eV off, and the worst, one each of TiO₂ and ZnO, 2.5 eV. Three changes of channel on silica were 0.95 eV off, against 0.57. Six conduction edges by internal photoemission were from 0.4 eV too low to 1.4 eV too high. These figures are from before hydrogen was tethered to the anions in the melt. The channel's gap, which the barrier for electrons subtracts, is unchecked, as are the density, the permittivity and the bonds.", "properties": {}}, "known_limit": "Where our DFT code holds a lanthanide's 4f shell in the core, it uses pslibrary's PAW files with an added f projector. That projector was set by agreement with VASP, so a repeat in VASP isn't wholly independent.", "caveats": ["The barriers rest on the dipoles of the film's faces, which the potential and the assumed amount of hydrogen set, and the standard errors leave that out. The potential feels no long-range field, and nothing keeps a film unpolarised. So a stack's barriers are for the film's middle, between faces whose own can differ by 2 eV. An insulator that is grown on a sheet may meet it quite differently, and its screening of the sheet's gap isn't included.", "A stack has a gap if r²SCAN gives it over 0.3 eV at its one k-point. The others are averaged in, and the mean is unsound if they are the majority.", "The learned potential treated Tm as Lu. DFT has Tm with its 4f shell in the core, so the edges leave out any 4f levels.", "By our own rule, a cell is partly crystallised if its cations' strongest Bragg peak is over half a perfect crystal's. Glassy ones have 0.15 to 0.4 of it, and some lie between.", "The hybrid's gaps of these glasses can miss those of real films by about 2 eV either way. Silica's is 9.9 eV against a measured 8.9 (Afanas'ev and Stesmans, 2000).", "The quick quench leaves defects in some films, such as molecules of water, or silicon with under four anions."], "this_stack": {"electron_barrier_ev": 2.206, "hole_barrier_ev": 2.584, "r2scan_gap_at_one_k_point_ev": 2.293}, "mean_of_all_stacks": {"electron_barrier_ev": 1.728, "hole_barrier_ev": 3.062, "percent_with_a_gap": 100.0}, "partly_crystallised": false, "strongest_bragg_peak_of_the_cations": 0.192, "closest_pair_across_without_hydrogen": {"atoms": "Se–O", "angstrom": 3.15}, "hydrogens_on_no_anion": 0, "oxygens_with_two_or_more_hydrogens": 1, "quench_ps": 14.1, "structure_from_learned_potential": {"lattice_angstrom": [[11.424, 0.0, 0.0], [-5.712, 9.894, 0.0], [0.0, 0.0, 25.196]], "sites_fractional": [["W", 0.1544, 0.6551, 0.0625], ["Se", 0.8225, 0.3223, 0.9967], ["Se", 0.8216, 0.3224, 0.1289], ["W", 0.3208, 0.988, 0.0622], ["Se", 0.9882, 0.6545, 0.996], ["Se", 0.9884, 0.6557, 0.1287], ["W", 0.1551, 0.1556, 0.0629], ["Se", 0.8212, 0.8223, 0.9964], ["Se", 0.8221, 0.8221, 0.1287], ["W", 0.3222, 0.4898, 0.0628], ["Se", 0.9898, 0.1568, 0.9976], ["Se", 0.9884, 0.1556, 0.129], ["W", 0.4885, 0.8215, 0.0627], ["Se", 0.155, 0.4886, 0.9968], ["Se", 0.1553, 0.4895, 0.1289], ["W", 0.489, 0.3232, 0.0626], ["Se", 0.1545, 0.9889, 0.9964], ["Se", 0.1528, 0.9866, 0.1274], ["W", 0.6552, 0.6555, 0.0627], ["Se", 0.3219, 0.3225, 0.9969], ["Se", 0.322, 0.3225, 0.1286], ["W", 0.822, 0.9889, 0.063], ["Se", 0.4888, 0.6553, 0.9964], ["Se", 0.4888, 0.6559, 0.1288], ["W", 0.656, 0.1559, 0.0626], ["Se", 0.3218, 0.8212, 0.9967], ["Se", 0.3214, 0.8225, 0.1284], ["W", 0.8221, 0.489, 0.0626], ["Se", 0.4886, 0.1559, 0.9967], ["Se", 0.4885, 0.1553, 0.1277], ["W", 0.9871, 0.8205, 0.0619], ["Se", 0.6554, 0.4891, 0.9965], ["Se", 0.6552, 0.4888, 0.1287], ["W", 0.9885, 0.3228, 0.0631], ["Se", 0.6548, 0.9885, 0.997], ["Se", 0.655, 0.9889, 0.1286], ["Tm", 0.5366, 0.1634, 0.3698], ["O", 0.4798, 0.9308, 0.7854], ["O", 0.7638, 0.1972, 0.3611], ["Al", 0.8997, 0.7573, 0.5988], ["Al", 0.1701, 0.0022, 0.3607], ["O", 0.4164, 0.4927, 0.6439], ["O", 0.7362, 0.684, 0.7849], ["O", 0.4633, 0.4379, 0.7924], ["O", 0.5698, 0.7192, 0.4467], ["Al", 0.4094, 0.764, 0.8049], ["O", 0.1863, 0.2783, 0.4338], ["O", 0.8247, 0.3729, 0.7331], ["O", 0.3727, 0.7867, 0.4883], ["Al", 0.8236, 0.8107, 0.3381], ["O", 0.7863, 0.9405, 0.3339], ["Al", 0.4976, 0.8201, 0.4379], ["Al", 0.7339, 0.7218, 0.4542], ["O", 0.2285, 0.6804, 0.823], ["O", 0.9183, 0.4771, 0.4136], ["Al", 0.6971, 0.0181, 0.3526], ["Al", 0.4789, 0.538, 0.4474], ["O", 0.7482, 0.4188, 0.5009], ["O", 0.2485, 0.3154, 0.721], ["O", 0.3965, 0.6706, 0.5767], ["Al", 0.0268, 0.2619, 0.5994], ["O", 0.7507, 0.6828, 0.2848], ["O", 0.6358, 0.2687, 0.5978], ["O", 0.7564, 0.4817, 0.8165], ["O", 0.2864, 0.1125, 0.2284], ["O", 0.0787, 0.4048, 0.6429], ["O", 0.4002, 0.6482, 0.7527], ["Tm", 0.4702, 0.1415, 0.5314], ["Al", 0.6479, 0.0571, 0.7705], ["O", 0.9431, 0.5208, 0.658], ["O", 0.7267, 0.6785, 0.3822], ["O", 0.3117, 0.9862, 0.3462], ["Al", 0.132, 0.0206, 0.7816], ["O", 0.7649, 0.715, 0.6443], ["Tm", 0.9888, 0.5723, 0.5], ["O", 0.6994, 0.1621, 0.5165], ["Al", 0.0069, 0.8266, 0.4306], ["Tm", 0.2239, 0.345, 0.3566], ["O", 0.6449, 0.1924, 0.8073], ["O", 0.8783, 0.6598, 0.4535], ["O", 0.1191, 0.0314, 0.7117], ["O", 0.1585, 0.6392, 0.552], ["Al", 0.7608, 0.4865, 0.4339], ["Tm", 0.1699, 0.02, 0.624], ["O", 0.9739, 0.2494, 0.7223], ["Al", 0.909, 0.9567, 0.5174], ["O", 0.3472, 0.3828, 0.2769], ["Tm", 0.1437, 0.7643, 0.7027], ["O", 0.5397, 0.9871, 0.3257], ["O", 0.6465, 0.9814, 0.4229], ["Al", 0.2511, 0.2923, 0.7913], ["O", 0.3053, 0.9324, 0.8734], ["Al", 0.0896, 0.3146, 0.4807], ["O", 0.222, 0.723, 0.3093], ["O", 0.4748, 0.6968, 0.85], ["O", 0.1585, 0.0048, 0.4321], ["Tm", 0.334, 0.8209, 0.5902], ["Al", 0.7103, 0.5508, 0.5317], ["O", 0.0441, 0.1251, 0.5056], ["O", 0.6684, 0.9004, 0.6181], ["Al", 0.7666, 0.0979, 0.4689], ["O", 0.8868, 0.0058, 0.6967], ["O", 0.1361, 0.7681, 0.4426], ["O", 0.0712, 0.1571, 0.7907], ["O", 0.4385, 0.0507, 0.449], ["O", 0.7857, 0.058, 0.7972], ["Tm", 0.4191, 0.0875, 0.8004], ["O", 0.2046, 0.1546, 0.3307], ["O", 0.3731, 0.2046, 0.6191], ["O", 0.3369, 0.2184, 0.5086], ["O", 0.652, 0.4706, 0.7118], ["O", 0.3728, 0.7654, 0.3868], ["Al", 0.6886, 0.0277, 0.5697], ["O", 0.4605, 0.1815, 0.7261], ["Al", 0.7924, 0.3504, 0.8018], ["O", 0.0745, 0.4052, 0.3581], ["O", 0.6584, 0.0672, 0.7002], ["O", 0.9321, 0.6635, 0.741], ["O", 0.9554, 0.3559, 0.8198], ["O", 0.7707, 0.9882, 0.5172], ["Al", 0.8818, 0.6742, 0.8091], ["Tm", 0.4384, 0.3394, 0.6867], ["Al", 0.4174, 0.5592, 0.8092], ["O", 0.493, 0.2724, 0.3101], ["Tm", 0.5151, 0.1133, 0.657], ["Tm", 0.8732, 0.819, 0.7124], ["O", 0.9663, 0.8859, 0.8019], ["O", 0.5235, 0.005, 0.5832], ["Al", 0.3366, 0.217, 0.2821], ["Al", 0.3681, 0.8701, 0.3359], ["Tm", 0.591, 0.4898, 0.3361], ["O", 0.2794, 0.9455, 0.5377], ["Al", 0.1891, 0.1469, 0.471], ["O", 0.4268, 0.4763, 0.3822], ["O", 0.2007, 0.9003, 0.7801], ["O", 0.8914, 0.8825, 0.4535], ["O", 0.3689, 0.5044, 0.499], ["O", 0.1448, 0.357, 0.5483], ["Al", 0.7692, 0.0304, 0.6637], ["O", 0.8798, 0.6187, 0.5625], ["Tm", 0.3529, 0.3668, 0.5664], ["Al", 0.062, 0.5365, 0.6081], ["O", 0.8433, 0.1531, 0.6086], ["Al", 0.6373, 0.5089, 0.7786], ["O", 0.0002, 0.8583, 0.3575], ["Al", 0.1714, 0.7964, 0.8384], ["O", 0.1492, 0.5057, 0.4657], ["Al", 0.7661, 0.3183, 0.553], ["Al", 0.942, 0.1982, 0.7902], ["O", 0.0249, 0.8082, 0.6511], ["Al", 0.2963, 0.8949, 0.4725], ["O", 0.9873, 0.9178, 0.5688], ["O", 0.9215, 0.2402, 0.4484], ["Al", 0.2869, 0.6003, 0.5188], ["Al", 0.9124, 0.3268, 0.3897], ["O", 0.627, 0.5291, 0.4637], ["O", 0.9404, 0.4099, 0.5601], ["O", 0.1125, 0.5258, 0.739], ["O", 0.0049, 0.6973, 0.8538], ["Al", 0.8216, 0.5122, 0.7026], ["O", 0.8585, 0.0368, 0.8903], ["O", 0.28, 0.1593, 0.8116], ["O", 0.2121, 0.6656, 0.6504], ["O", 0.1038, 0.1797, 0.6315], ["Tm", 0.2822, 0.5357, 0.685], ["O", 0.7361, 0.7267, 0.5306], ["Tm", 0.5856, 0.68, 0.5983], ["Tm", 0.1523, 0.609, 0.3922], ["Al", 0.9763, 0.3991, 0.7009], ["O", 0.6534, 0.3811, 0.3857], ["Al", 0.1285, 0.5009, 0.8063], ["O", 0.2388, 0.4327, 0.8195], ["O", 0.5662, 0.4824, 0.5703], ["O", 0.3045, 0.9357, 0.6555], ["Al", 0.0672, 0.1594, 0.7024], ["H", 0.3549, 0.1073, 0.2084], ["H", 0.3358, 0.4114, 0.2422], ["H", 0.1684, 0.7308, 0.2817], ["H", 0.7621, 0.704, 0.2476], ["H", 0.7988, 0.0115, 0.9205], ["H", 0.9097, 0.9138, 0.8202], ["H", 0.329, 0.9218, 0.9091], ["H", 0.8021, 0.0277, 0.8592]]}, "structure_after_r2scan": {"lattice_angstrom": [[11.424, 0.0, 0.0], [-5.712, 9.894, 0.0], [0.0, 0.0, 25.196]], "sites_fractional": [["W", 0.1361, 0.6119, 0.0529], ["Se", 0.8043, 0.2794, 0.9866], ["Se", 0.804, 0.2791, 0.1194], ["W", 0.3027, 0.9456, 0.0528], ["Se", 0.9698, 0.6118, 0.9864], ["Se", 0.9703, 0.6124, 0.1194], ["W", 0.1372, 0.1126, 0.0531], ["Se", 0.8038, 0.7783, 0.9869], ["Se", 0.8041, 0.7792, 0.119], ["W", 0.3041, 0.4466, 0.0525], ["Se", 0.9716, 0.1137, 0.9868], ["Se", 0.9708, 0.1126, 0.1195], ["W", 0.4711, 0.7791, 0.0528], ["Se", 0.1366, 0.4457, 0.9863], ["Se", 0.1376, 0.4461, 0.1191], ["W", 0.4702, 0.2802, 0.053], ["Se", 0.1361, 0.9458, 0.9864], ["Se", 0.1366, 0.9453, 0.1193], ["W", 0.6365, 0.612, 0.053], ["Se", 0.3035, 0.2792, 0.9864], ["Se", 0.3036, 0.2807, 0.119], ["W", 0.8044, 0.9465, 0.0529], ["Se", 0.471, 0.6129, 0.9861], ["Se", 0.4701, 0.6124, 0.1192], ["W", 0.638, 0.1125, 0.053], ["Se", 0.3035, 0.7779, 0.9869], ["Se", 0.3036, 0.7791, 0.119], ["W", 0.8037, 0.4458, 0.0531], ["Se", 0.4716, 0.1139, 0.9872], ["Se", 0.4704, 0.1124, 0.1187], ["W", 0.9709, 0.7788, 0.0528], ["Se", 0.6372, 0.446, 0.9866], ["Se", 0.6369, 0.4459, 0.1195], ["W", 0.9707, 0.2792, 0.0531], ["Se", 0.6372, 0.9459, 0.9865], ["Se", 0.6375, 0.9457, 0.1192], ["Tm", 0.5396, 0.1733, 0.372], ["O", 0.4901, 0.9491, 0.7889], ["O", 0.7645, 0.207, 0.363], ["Al", 0.904, 0.7701, 0.6011], ["Al", 0.1722, 0.012, 0.3631], ["O", 0.4309, 0.5045, 0.6501], ["O", 0.7461, 0.701, 0.7871], ["O", 0.4733, 0.4545, 0.7926], ["O", 0.5717, 0.7296, 0.4506], ["Al", 0.4193, 0.7811, 0.806], ["O", 0.1879, 0.2847, 0.4355], ["O", 0.8364, 0.3885, 0.739], ["O", 0.3857, 0.816, 0.4946], ["Al", 0.8255, 0.8199, 0.3406], ["O", 0.7881, 0.9497, 0.3361], ["Al", 0.4991, 0.8312, 0.4436], ["Al", 0.7364, 0.7328, 0.4567], ["O", 0.2389, 0.6981, 0.8247], ["O", 0.9208, 0.4885, 0.4152], ["Al", 0.6983, 0.0269, 0.3548], ["Al", 0.4817, 0.5482, 0.4507], ["O", 0.7533, 0.4307, 0.5031], ["O", 0.2496, 0.3268, 0.7243], ["O", 0.3823, 0.6563, 0.5849], ["Al", 0.0294, 0.2776, 0.6003], ["O", 0.7522, 0.6921, 0.2874], ["O", 0.6388, 0.2783, 0.5998], ["O", 0.7679, 0.501, 0.8209], ["O", 0.289, 0.1251, 0.2267], ["O", 0.0847, 0.4194, 0.6447], ["O", 0.4079, 0.6659, 0.7532], ["Tm", 0.4736, 0.1531, 0.5341], ["Al", 0.6575, 0.0773, 0.7741], ["O", 0.9413, 0.5261, 0.6607], ["O", 0.7276, 0.6879, 0.3846], ["O", 0.3132, 0.9948, 0.3491], ["Al", 0.1388, 0.0371, 0.7847], ["O", 0.7701, 0.7294, 0.6469], ["Tm", 0.9908, 0.5811, 0.5013], ["O", 0.7006, 0.1728, 0.5183], ["Al", 0.0089, 0.8372, 0.4334], ["Tm", 0.2272, 0.3538, 0.3582], ["O", 0.6539, 0.2113, 0.8123], ["O", 0.8806, 0.6712, 0.4563], ["O", 0.1248, 0.0464, 0.7144], ["O", 0.158, 0.6424, 0.5538], ["Al", 0.7628, 0.4982, 0.4356], ["Tm", 0.1778, 0.0318, 0.6228], ["O", 0.9824, 0.2629, 0.7249], ["Al", 0.9085, 0.967, 0.5198], ["O", 0.3536, 0.3933, 0.2788], ["Tm", 0.1543, 0.7873, 0.7051], ["O", 0.541, 0.9951, 0.3278], ["O", 0.6467, 0.9915, 0.4249], ["Al", 0.2523, 0.3058, 0.7947], ["O", 0.3134, 0.9497, 0.8758], ["Al", 0.0878, 0.3194, 0.4814], ["O", 0.2275, 0.731, 0.3126], ["O", 0.4864, 0.7132, 0.8503], ["O", 0.1596, 0.0159, 0.4348], ["Tm", 0.3368, 0.8271, 0.5885], ["Al", 0.7167, 0.5627, 0.534], ["O", 0.043, 0.1395, 0.5087], ["O", 0.6684, 0.9101, 0.6208], ["Al", 0.7661, 0.1077, 0.4707], ["O", 0.8944, 0.0208, 0.6971], ["O", 0.1388, 0.779, 0.4461], ["O", 0.0766, 0.1716, 0.7979], ["O", 0.4393, 0.0693, 0.4513], ["O", 0.7944, 0.0797, 0.8027], ["Tm", 0.4286, 0.1051, 0.8056], ["O", 0.2071, 0.1627, 0.3313], ["O", 0.3814, 0.2178, 0.6247], ["O", 0.3313, 0.2235, 0.5153], ["O", 0.6612, 0.483, 0.7163], ["O", 0.3741, 0.7766, 0.3921], ["Al", 0.69, 0.038, 0.5718], ["O", 0.4694, 0.1904, 0.7302], ["Al", 0.8033, 0.3686, 0.8074], ["O", 0.077, 0.415, 0.3605], ["O", 0.6665, 0.082, 0.7037], ["O", 0.9426, 0.6792, 0.7441], ["O", 0.9676, 0.3743, 0.824], ["O", 0.7696, 0.9971, 0.5191], ["Al", 0.894, 0.695, 0.8123], ["Tm", 0.4433, 0.3499, 0.6951], ["Al", 0.4276, 0.5761, 0.8089], ["O", 0.4933, 0.2805, 0.3122], ["Tm", 0.5171, 0.1232, 0.6592], ["Tm", 0.8805, 0.8345, 0.7154], ["O", 0.9765, 0.8989, 0.8051], ["O", 0.5261, 0.0149, 0.5855], ["Al", 0.3388, 0.2244, 0.2824], ["Al", 0.3707, 0.879, 0.3398], ["Tm", 0.5913, 0.4996, 0.3374], ["O", 0.2793, 0.9588, 0.541], ["Al", 0.189, 0.1558, 0.4749], ["O", 0.429, 0.4862, 0.3854], ["O", 0.2118, 0.9192, 0.7828], ["O", 0.8936, 0.8945, 0.4557], ["O", 0.3736, 0.5084, 0.503], ["O", 0.1521, 0.3781, 0.5493], ["Al", 0.7728, 0.0421, 0.6657], ["O", 0.8865, 0.6309, 0.5652], ["Tm", 0.3594, 0.3756, 0.5733], ["Al", 0.0598, 0.5484, 0.6109], ["O", 0.8469, 0.1629, 0.6101], ["Al", 0.6486, 0.5262, 0.7824], ["O", 0.0021, 0.8678, 0.3602], ["Al", 0.1809, 0.8132, 0.8404], ["O", 0.1502, 0.5106, 0.4675], ["Al", 0.7684, 0.3283, 0.5552], ["Al", 0.9513, 0.2161, 0.793], ["O", 0.0296, 0.8242, 0.6534], ["Al", 0.3001, 0.9099, 0.4753], ["O", 0.9919, 0.9295, 0.5696], ["O", 0.9211, 0.2497, 0.4499], ["Al", 0.2657, 0.5692, 0.5287], ["Al", 0.9137, 0.3374, 0.3911], ["O", 0.6311, 0.5408, 0.4663], ["O", 0.9424, 0.4159, 0.5627], ["O", 0.1238, 0.5391, 0.7407], ["O", 0.0155, 0.7145, 0.8578], ["Al", 0.8298, 0.5251, 0.7076], ["O", 0.8507, 0.9676, 0.878], ["O", 0.2886, 0.1773, 0.8139], ["O", 0.2095, 0.6812, 0.6514], ["O", 0.1134, 0.1985, 0.6311], ["Tm", 0.2911, 0.5561, 0.6829], ["O", 0.7413, 0.7388, 0.5335], ["Tm", 0.5907, 0.6882, 0.6012], ["Tm", 0.155, 0.6194, 0.3948], ["Al", 0.9844, 0.4127, 0.704], ["O", 0.6547, 0.3919, 0.3877], ["Al", 0.1394, 0.5185, 0.8082], ["O", 0.2502, 0.4512, 0.8221], ["O", 0.5714, 0.4933, 0.5718], ["O", 0.3094, 0.9493, 0.6556], ["Al", 0.0745, 0.1745, 0.7019], ["H", 0.3544, 0.1115, 0.208], ["H", 0.3423, 0.4283, 0.2457], ["H", 0.1756, 0.7356, 0.2835], ["H", 0.7643, 0.7127, 0.2502], ["H", 0.7781, 0.9157, 0.9025], ["H", 0.9235, 0.9206, 0.8305], ["H", 0.3449, 0.9389, 0.9098], ["H", 0.8113, 0.003, 0.8513]]}, "definitions": "The barrier for holes is the channel's valence edge less the insulator's, and that for electrons is the insulator's conduction edge less the channel's. By our own rule, the glass's valence edge passes over one filled level for every 20 anions, which in oxides usually puts it 0.2 to 0.7 eV under the highest, and with nitrogen can put it further. Its conduction edge passes over up to as many empty levels that are spread over fewer than ten atoms.", "run_times": ["r²SCAN and HSE06 on the channel in our DFT code, 2 runs (3 to 12 atoms): 24 to 45 s each on 16 vCPUs (AMD EPYC, Intel Xeon).", "melt, quench and vibrations of the glass with PET-MAD, 6 runs (115 atoms): 1,409 to 2,331 s each on 4 vCPUs (AMD EPYC, Intel Xeon).", "r²SCAN relaxation of the glass in our DFT code, 6 runs (115 atoms): 147 to 387 s each on 16 vCPUs (AMD EPYC).", "levels of the glass in our DFT code, once with HSE06 and twice with dielectric-dependent PBE0, 6 runs (115 atoms): 240 to 818 s each on 16 vCPUs (AMD EPYC, Intel Xeon).", "melt and quench of the film with PET-MAD, 16 runs (147 atoms): 2,008 to 3,224 s each on 4 vCPUs (AMD EPYC).", "relaxation of the sheet on the film with PET-MAD and D3, 16 runs (183 atoms): 405 to 736 s each on 4 vCPUs (AMD EPYC, Intel Xeon).", "r²SCAN+rVV10 relaxation of the stack in our DFT code, 16 runs (183 atoms): 72 to 157 s each on 16 vCPUs (AMD EPYC)."]}